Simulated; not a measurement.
{"material": "amorphous W₆₄Ta₃₆", "family": "amorphous metals", "design": {"base": "Ta", "second": "W", "second_percent": 64, "third": null, "third_percent": 0, "fourth": null, "fourth_percent": 0}, "nominal_atomic_percent": {"Ta": 36.0, "W": 64.0}, "method": "One cell of this glass, which learned potentials quenched from the melt and DFT then relaxed. One cell's values scatter about the glass's. So fast a quench leaves more disorder than a real glass has, and the composition may really crystallise or unmix. VASP then calculated the cells in r²SCAN at one k-point, without spin. A cell counts as relaxed if no force is over 0.15 eV/Å. A learned potential proposes how the ions follow a strain, and directions in which it slides are pinned. That can leave one cell's modulus a fifth too high. The moduli are Voigt's averages, an upper bound. Neighbours are counted within the mean of their solid-angle shells, and their means are over the atoms. The mean bond length is over all those pairs. The check against measurements used each kind of bond's median instead, and not this mean. The formation energy is from the elements' crystals and molecules, whose runs had their own cutoff and k-meshes, with no correction.", "check_against_measurements": {"summary": "Against measurements on amorphous metals, this method's mean error, and its root-mean-square error in a change, were: density 3% high and 9% (31 cases); Young's modulus 9% low and 17% (58 cases, and 2 with no value). Over amorphous materials of all sorts, they were 1% high and 2% for 50 bond lengths, and 1% high and 13% for 53 coordination numbers. No formation energy or thermal conductivity was compared. Magnetisations were compared almost only for alloys rich in Fe, Co and Ni. The spins start parallel, so a dilute alloy can keep a moment here and really be no ferromagnet, as Co₄₅Y₅₅ did, with 0.12 T.", "properties": {"density": {"bar": "missed, with an error in a change of 9%, against a bar of 5.5% and 80% for predicting no change", "least_change_taken_as_resolved": "10%"}, "Young's modulus": {"bar": "missed, with an error in a change of 17% (20% among films), against a bar of 11% and 81% for predicting no change", "least_change_taken_as_resolved": "22%"}}}, "atoms_in_the_cell": {"Ta": 36, "W": 64}, "density_g_per_cm3": 17.591, "youngs_modulus_gpa": null, "mean_coordination": 12.92, "mean_bond_length_angstrom": 2.961, "formation_energy_ev_per_atom": 0.281, "bulk_modulus_gpa": null, "shear_modulus_gpa": null, "failures": [], "structure_from_the_learned_potential": {"cubic_cell_side_angstrom": 11.975, "positions_angstrom": {"Ta": [[4.815, 4.803, 1.358], [0.288, 4.528, 1.137], [4.133, 1.1, 7.27], [0.432, 0.019, 5.111], [3.722, 11.255, 9.238], [11.402, 10.001, 7.164], [1.919, 4.293, 5.419], [1.158, 9.287, 4.845], [9.067, 7.563, 10.713], [1.691, 3.101, 8.016], [5.919, 9.02, 3.324], [4.796, 3.933, 8.688], [9.051, 3.769, 7.323], [0.908, 10.723, 2.511], [10.552, 10.13, 4.089], [0.552, 2.333, 10.76], [11.338, 2.716, 5.698], [11.579, 5.219, 6.994], [9.594, 5.981, 1.668], [8.961, 9.985, 8.709], [3.932, 8.565, 5.614], [6.906, 6.051, 8.596], [11.348, 7.462, 8.707], [9.852, 0.36, 6.653], [8.448, 10.805, 1.928], [7.592, 3.584, 1.022], [4.42, 6.26, 6.976], [4.559, 6.047, 4.081], [10.088, 4.013, 11.656], [4.034, 8.444, 8.658], [6.503, 8.922, 7.628], [9.023, 7.874, 3.705], [4.93, 7.509, 1.107], [1.621, 11.708, 11.5], [9.023, 7.037, 7.095], [6.672, 2.509, 7.145]], "W": [[6.47, 3.655, 3.785], [3.711, 3.279, 3.502], [10.326, 8.737, 1.217], [2.69, 4.365, 10.753], [10.703, 2.571, 8.936], [6.978, 0.82, 11.963], [0.233, 4.939, 9.924], [4.37, 0.282, 11.839], [7.828, 3.332, 10.084], [1.392, 9.955, 9.258], [1.255, 9.062, 0.407], [9.574, 5.354, 9.353], [2.184, 5.683, 8.235], [0.205, 7.464, 2.594], [5.27, 2.11, 1.761], [3.131, 1.813, 9.97], [5.675, 11.642, 2.586], [1.813, 6.769, 5.072], [5.246, 3.217, 11.28], [9.174, 5.149, 4.836], [2.44, 1.632, 5.392], [8.633, 10.432, 11.292], [6.435, 8.208, 10.519], [11.233, 9.436, 10.551], [1.048, 0.556, 8.123], [2.661, 2.716, 0.807], [7.038, 6.04, 2.817], [2.237, 5.352, 2.759], [8.6, 9.544, 5.975], [6.085, 10.1, 0.516], [5.762, 1.329, 9.518], [7.054, 11.825, 7.249], [5.635, 10.609, 5.582], [4.367, 3.6, 6.054], [11.479, 6.795, 11.663], [4.517, 6.257, 10.496], [0.928, 2.732, 3.354], [3.33, 10.942, 4.235], [7.697, 8.109, 1.13], [2.858, 0.828, 2.519], [3.545, 10.259, 1.513], [10.916, 11.903, 9.699], [2.531, 10.697, 6.818], [8.429, 2.273, 5.103], [11.933, 1.626, 1.3], [7.962, 11.553, 4.478], [9.925, 3.359, 2.761], [11.608, 5.25, 3.98], [6.305, 10.735, 9.847], [1.779, 7.479, 10.179], [11.012, 11.222, 0.735], [7.784, 1.467, 2.607], [6.741, 7.422, 5.414], [5.47, 1.265, 4.653], [9.488, 1.358, 0.101], [6.801, 4.945, 6.038], [2.87, 8.251, 2.926], [11.11, 7.62, 5.556], [2.28, 6.483, 0.476], [10.333, 0.814, 3.348], [3.792, 9.26, 11.116], [7.109, 5.765, 11.622], [1.597, 8.046, 7.276], [8.412, 0.814, 9.345]]}}, "structure_relaxed_by_dft": {"cubic_cell_side_angstrom": 11.994, "positions_angstrom": {"Ta": [[4.816, 4.785, 1.377], [0.32, 4.488, 1.135], [4.076, 1.224, 7.335], [0.405, 0.002, 5.211], [3.734, 11.273, 9.252], [11.377, 10.032, 7.182], [1.99, 4.31, 5.477], [1.154, 9.311, 4.825], [9.09, 7.543, 10.807], [1.621, 3.113, 8.032], [5.824, 8.882, 3.213], [4.934, 3.93, 8.629], [9.013, 3.821, 7.348], [0.884, 10.857, 2.545], [10.538, 10.197, 4.128], [0.569, 2.375, 10.735], [11.392, 2.764, 5.707], [11.588, 5.24, 7.039], [9.604, 5.974, 1.657], [8.964, 9.991, 8.798], [3.954, 8.588, 5.6], [6.933, 6.22, 8.58], [11.346, 7.478, 8.735], [9.821, 0.444, 6.805], [8.433, 10.843, 2.011], [7.593, 3.614, 1.079], [4.471, 6.275, 7.007], [4.574, 6.072, 4.089], [10.088, 3.996, 11.652], [3.993, 8.421, 8.702], [6.465, 8.953, 7.667], [9.039, 7.897, 3.737], [4.93, 7.487, 1.009], [1.599, 11.747, 11.493], [9.037, 7.099, 7.043], [6.828, 2.213, 6.946]], "W": [[6.426, 3.686, 3.791], [3.709, 3.25, 3.515], [10.326, 8.716, 1.251], [2.679, 4.391, 10.698], [10.724, 2.547, 8.865], [6.965, 0.857, 11.983], [0.183, 4.957, 9.906], [4.383, 0.311, 11.824], [7.854, 3.334, 10.081], [1.368, 9.987, 9.299], [1.187, 9.073, 0.478], [9.546, 5.399, 9.346], [2.204, 5.724, 8.29], [0.208, 7.366, 2.556], [5.248, 2.09, 1.776], [3.135, 1.839, 9.937], [5.682, 11.635, 2.634], [1.836, 6.78, 5.069], [5.245, 3.232, 11.291], [9.171, 5.209, 4.811], [2.431, 1.604, 5.36], [8.652, 10.473, 11.384], [6.456, 8.233, 10.552], [11.22, 9.437, 10.601], [1.026, 0.511, 8.148], [2.664, 2.674, 0.713], [7.022, 6.049, 2.772], [2.228, 5.293, 2.79], [8.649, 9.662, 6.025], [6.076, 10.133, 0.546], [5.801, 1.35, 9.484], [6.868, 11.622, 7.423], [5.899, 10.419, 5.346], [4.469, 3.579, 6.029], [11.516, 6.787, 11.69], [4.54, 6.247, 10.468], [0.956, 2.641, 3.361], [3.358, 10.882, 4.192], [7.71, 8.112, 1.138], [2.876, 0.8, 2.466], [3.507, 10.281, 1.509], [10.913, 11.951, 9.771], [2.571, 10.678, 6.857], [8.592, 2.537, 4.923], [11.925, 1.636, 1.203], [8.016, 11.807, 4.68], [10.006, 3.352, 2.714], [11.637, 5.219, 3.991], [6.298, 10.761, 9.968], [1.77, 7.517, 10.22], [10.979, 11.194, 0.808], [7.791, 1.495, 2.595], [6.737, 7.453, 5.411], [5.309, 1.189, 4.613], [9.491, 1.361, 0.125], [6.823, 4.931, 6.061], [2.839, 8.216, 2.874], [11.171, 7.622, 5.548], [2.308, 6.477, 0.503], [10.378, 0.823, 3.287], [3.78, 9.272, 11.167], [7.138, 5.731, 11.615], [1.574, 8.074, 7.271], [8.416, 0.783, 9.431]]}}, "notes_on_the_results": {"why_null": "Values of youngs_modulus_gpa, bulk_modulus_gpa and shear_modulus_gpa that aren't known to be sound are left out."}, "run_times": ["melt and quench on the learned potential PET-MAD-S 1.6, 6 runs (100 atoms): 5,080 to 9,577 s each on 4 vCPUs (AMD EPYC, Intel Xeon).", "r²SCAN relaxation in VASP, 6 runs (100 atoms): 1,112 to 2,699 s each on 16 vCPUs (AMD EPYC, Intel Xeon).", "r²SCAN elastic constants in VASP, 6 runs (100 atoms): 1,158 to 3,720 s each on 16 vCPUs (AMD EPYC, Intel Xeon)."]}